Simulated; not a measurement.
{"formula": "Ni6OF11", "space_group": "P1", "property": "altermagnetism and spin splitting", "method": {"name": "r²SCAN+U (U = 2.4 eV on Ni)", "program": "dft", "known_error": "Its classing of a given order agreed with a second analysis for all 137 antiferromagnets in our tests, so it is as sure as the calculated order and structure."}, "notes": ["The remaining notes are on the crystal's structure and ground state.", "In our tests on five chlorides and bromides, the gap in r²SCAN with a U was up to 1.5 eV too narrow. We have tested no fluoride, whose gap may be several eV too narrow.", "r²SCAN+U can choose the wrong magnetic order, or give one to a crystal that really has none."], "values": {"is_altermagnet": false, "largest_spin_moment_within_a_sphere_μB": 1.79}, "structure": {"cell": {"a": 4.657, "b": 5.569, "c": 7.704, "alpha": 86.16, "beta": 89.64, "gamma": 89.5}, "sites": [["Ni", "1a", 0, 0, 0], ["Ni", "1a", 0.0008, 0.6644, 0.3301], ["Ni", "1a", 0.0113, 0.326, 0.6612], ["Ni", "1a", 0.4919, 0.1667, 0.3393], ["Ni", "1a", 0.4949, 0.8405, 0.6634], ["Ni", "1a", 0.5042, 0.4976, 0.996], ["O", "1a", 0.305, 0.1289, 0.5644], ["F", "1a", 0.1958, 0.2989, 0.8976], ["F", "1a", 0.1996, 0.6302, 0.5628], ["F", "1a", 0.1984, 0.9633, 0.2309], ["F", "1a", 0.3047, 0.4647, 0.2286], ["F", "1a", 0.3044, 0.7972, 0.8977], ["F", "1a", 0.6942, 0.1989, 0.1045], ["F", "1a", 0.699, 0.5343, 0.7607], ["F", "1a", 0.7023, 0.8676, 0.4323], ["F", "1a", 0.8025, 0.0351, 0.7684], ["F", "1a", 0.805, 0.6996, 0.0975], ["F", "1a", 0.8046, 0.3672, 0.4321]], "relaxed_in": "r²SCAN+U (U = 2.4 eV on Ni)", "starting_structure": "a calculated one from the Materials Project"}, "ground_state": {"method": "r²SCAN+U", "program": "dft", "energy_above_hull_meV_per_atom": 34, "magnetic_order": "antiferromagnetic"}, "notes_on_the_results": {"notes": ["In the calculated order, spins are parallel out to 3.05 Å, and opposed in all of the Ni1–Ni3 pairs at 3.08 Å and in none of the Ni5–Ni6 pairs at 3.09 Å. An element's sites are numbered as they come in the structure. The real crystal's pattern can be another.", "It isn't an altermagnet, since a translation takes one spin's atoms to the other's, which makes the two spins' bands the same at every k-point. None of the orders that were searched is one."]}}